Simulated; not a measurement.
{"formula": "SrCaPdPt", "space_group": "Amm2", "property": "plasma frequency and Fermi velocity", "method": {"name": "r²SCAN", "program": "The DFT code and BoltzTraP2 26.3.1", "known_error": "In our tests on 28 metals, its plasma frequencies missed the measured ones by 13% in the median and were mostly too high, most of all in the magnets Fe and FeSn, at 1.7 and 2.6 times the measured."}, "notes": ["BoltzTraP2 interpolated the bands from 13107 irreducible k-points. The sums over the Fermi surface are at 300 K, without spin–orbit coupling. The plasma frequency is Drude's, unscreened. All electrons are taken to have one mean free path λ, which isn't calculated. Correlations that make electrons heavier are left out."], "caution": "Some of these results are doubtful; see the notes after them.", "values": {"plasma_frequency_eV": 1.41, "rms_fermi_velocity_1e5_m_per_s": 3.12, "resistivity_times_mean_free_path_1e-16_ohm_m2": 95.5, "lowest_plasma_frequency_eV": 1.05, "highest_plasma_frequency_eV": 1.89, "resistivity_times_mean_free_path_along_best_axis_1e-16_ohm_m2": 55.9, "resistivity_times_mean_free_path_along_worst_axis_1e-16_ohm_m2": 179}, "structure": {"cell": {"a": 4.431, "b": 4.071, "c": 11.007}, "sites": [["Sr", "2a", 0, 0, 0], ["Ca", "2b", 0.5, 0, 0.2793], ["Pd", "2b", 0.5, 0, 0.5724], ["Pt", "2a", 0, 0, 0.72]], "relaxed_in": "r²SCAN", "starting_structure": "a calculated one from the Alexandria database"}, "ground_state": {"method": "r²SCAN", "program": "dft", "energy_above_hull_meV_per_atom": 43, "magnetic_order": "none"}, "notes_on_the_results": {"notes": ["The plasma frequency is 1.89 eV along a, 1.13 along c and 1.05 along b, with a root mean square of 1.41. On their own k-mesh, these sums have 0.19 states per eV and atom at the Fermi level.", "The resistivity times λ is 55.9 × 10⁻¹⁶ Ω m² along a, 126 along c and 179 along b, with a harmonic mean of 95.5.", "In this method it has few carriers, whose number rests on a slight overlap of the bands, so these figures are only rough.", "The remaining notes are on the crystal's structure and ground state.", "The ground state's bands, in r²SCAN, touch or overlap only slightly, and that functional can close a real gap."]}, "run_times": {"this_property": ["r²SCAN single point with band energies, 7 runs (4 atoms, 480 k-points): from 37 s (bands at 136 k-points) to 85 s (bands at 320 k-points) on 4 vCPUs (Intel Xeon), summing to 7.0 min.", "r²SCAN single point with band energies, 10 runs (4 atoms, 480 k-points): from 18 s (bands at 2,106 k-points) to 37 s (bands at 2,621 k-points) on 16 vCPUs (Intel Xeon), summing to 4.9 min.", "BoltzTraP2, band interpolation and Boltzmann transport, 4 runs (4 atoms, 2 bands): from 3 s (342 irreducible k-points) to 27 s (2,299 irreducible k-points) on 4 vCPUs (AMD EPYC), summing to 41 s.", "BoltzTraP2, band interpolation and Boltzmann transport, 2 runs (4 atoms, 2 bands): 97 s (6,318 irreducible k-points) and 11 min (13,107 irreducible k-points) on 32 vCPUs.", "Together these used 8.7 vCPU-hours."]}}